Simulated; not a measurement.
{"formula": "LaFe2Al10", "space_group": "Cmcm", "property": "Bader charges", "method": {"name": "r²SCAN, with Bader's analysis of the density", "program": "our DFT code", "known_error": "In our tests on over 100 crystals, our DFT code's and VASP's mean charges of an element differed by 0.01 e in the median, and by about 0.3 e at most, in perchlorates, where our DFT code's match a calculation with all the electrons."}, "notes": ["Sites are numbered by element in the order of the structure's list, and are given only where an element's atoms differ by 0.05 e or more.", "A Bader charge is not an oxidation state: in a salt it's usually smaller, and in an alloy it also counts how the atoms share the space.", "Our own script averages the atoms' charges, and gives any maximum of the density on a bond between two like atoms of a non-metal or metalloid to those atoms.", "Electrons between the atoms, as in an electride, count as an atom's unless the density has a maximum there.", "The remaining notes are on the crystal's structure and ground state.", "r²SCAN puts the magnetic metals Cr, Fe and Co too low in energy beside many of their compounds, so one that has been made can seem unstable, most of all where that element is among its competing phases.", "r²SCAN can give a metal moments that are too large, or that the real one lacks, and can choose the wrong order."], "values": {"mean_charges_e": {"La": 1.22, "Fe": -2.73, "Al": 0.42}, "charges_of_unlike_sites_e": {"Al1": 0.63, "Al2": 0.38, "Al3": 0.36, "Al4": 0.28, "Al5": 0.48}, "mean_basin_volumes_Å3": {"La": 21.0, "Fe": 23.7, "Al": 13.9}}, "structure": {"cell": {"a": 8.984, "b": 10.202, "c": 9.042}, "sites": [["La", "4c", 0, 0.1212, 0.25], ["Fe", "8d", 0.25, 0.25, 0], ["Al", "8e", 0.2303, 0, 0], ["Al", "8f", 0, 0.1658, 0.5995], ["Al", "8f", 0, 0.3779, 0.0531], ["Al", "8g", 0.1483, 0.6273, 0.25], ["Al", "8g", 0.231, 0.3608, 0.25]], "relaxed_in": "r²SCAN", "starting_structure": "a calculated one from the Materials Project"}, "ground_state": {"method": "r²SCAN", "program": "our DFT code", "energy_above_hull_meV_per_atom": 8, "magnetic_order": "antiferromagnetic"}, "run_times": {"this_property": ["Our DFT code, r²SCAN single point with Bader charges (26 atoms, 240 k-points, spin-polarised): 3.4 min on 16 vCPUs (AMD EPYC)."]}}